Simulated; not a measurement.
{"series": "recombinative desorption, as the reaction changes (crystal: GaAs; face: (001)-c(4×4)α; cover of the other sites: none; site: the two atoms of one dimer)", "what_changes": "the reaction", "about": "These values are gathered from the members' own records, and the series may have further members that aren't given here. A pair of members is compared in the methods that have both. The methods disagree on it if two put it in opposite orders, each by more than any stated margin, and it's otherwise too close to tell if one is within that margin. Signs are counted likewise. A percentage is null where the mean size is within the margin. Agreement between methods doesn't show that they're right.", "quantities": [{"quantity": "the barrier from the lowest earlier minimum on the surface to the saddle, in eV", "methods_and_checks": ["Plane-wave PAW DFT on slabs in the DFT code, with no zero-point terms. A learned potential proposed the structures, r²SCAN+rVV10 converged them, and any other method is a single point on those. This sort of step missed our check against measurements. Against 6 measured barriers to the desorption of H₂ from Si, Ge and diamond, and of HCl and HBr from Ge, with zero-point terms added and the lowest of our mechanisms for each, r²SCAN+rVV10 was off by 0.33 eV on average (15% of their mean size), and too high in 4. On the same structures the error was 0.34 eV (15%) in HSE06-D3(BJ), 0.43 eV (19%) in rev-vdW-DF2, 0.49 eV (21%) in RPBE. Of 8 differences over 0.3 eV between those cases, r²SCAN+rVV10 had the right sign in 8, and was off by 0.63 eV (39%) on average. Most of the references rest on desorption peaks with an assumed prefactor, and are uncertain by about 15%. The largest misses, on diamond, are each for one mechanism. RPBE has no dispersion term, so can put a state that dispersion binds, as it does a large adsorbed molecule, far too high. The methods' agreement is therefore also counted without it."], "members": [{"member": "CH₃* + H* → CH₄(g), at the two atoms of one dimer (Ga–CH₃ and As–H)", "note": "Its own record lists a doubt.", "r²SCAN+rVV10": 1.49, "HSE06-D3(BJ)": 1.58, "rev-vdW-DF2": 1.39, "RPBE": 1.43}, {"member": "Cl* + H* → HCl(g), at the two atoms of one dimer (Ga–Cl and As–H)", "r²SCAN+rVV10": 1.08, "HSE06-D3(BJ)": 1.14, "rev-vdW-DF2": 0.96, "RPBE": 1.03}, {"member": "C₂H₅* + H* → C₂H₆(g), at the two atoms of one dimer (Ga–C₂H₅ and As–H)", "note": "Its own record lists a doubt.", "r²SCAN+rVV10": 1.42, "HSE06-D3(BJ)": 1.51, "rev-vdW-DF2": 1.33, "RPBE": 1.39}, {"member": "H* + H* → H₂(g), at the two atoms of one dimer (Ga–H and As–H)", "note": "Its own record lists a doubt.", "r²SCAN+rVV10": 1.3, "HSE06-D3(BJ)": 1.38, "rev-vdW-DF2": 1.18, "RPBE": 1.2}], "agreement": {"margin": 0.03, "all methods but RPBE": {"on_each_member's_sign": {"agree": 4, "disagree": 0}, "on_each_pair's_order": {"agree": 6, "disagree": 0}}, "all methods": {"on_each_member's_sign": {"agree": 4, "disagree": 0}, "on_each_pair's_order": {"agree": 6, "disagree": 0}}, "HSE06-D3(BJ) against r²SCAN+rVV10": {"on_each_member's_sign": {"agree": 4, "disagree": 0}, "on_each_pair's_order": {"agree": 6, "disagree": 0}, "mean_difference": 0.08, "mean_absolute_difference_as_percent_of_the_mean_size": 6.0, "mean_absolute_difference_in_changes_between_members_as_percent_of_their_mean_size": 7.4}, "rev-vdW-DF2 against r²SCAN+rVV10": {"on_each_member's_sign": {"agree": 4, "disagree": 0}, "on_each_pair's_order": {"agree": 6, "disagree": 0}, "mean_difference": -0.108, "mean_absolute_difference_as_percent_of_the_mean_size": 8.1, "mean_absolute_difference_in_changes_between_members_as_percent_of_their_mean_size": 8.1}, "RPBE against r²SCAN+rVV10": {"on_each_member's_sign": {"agree": 4, "disagree": 0}, "on_each_pair's_order": {"agree": 6, "disagree": 0}, "mean_difference": -0.06, "mean_absolute_difference_as_percent_of_the_mean_size": 4.5, "mean_absolute_difference_in_changes_between_members_as_percent_of_their_mean_size": 16.3}}}, {"quantity": "the largest rise on the whole way from the reactants to the products, any desorption included, in eV", "methods_and_checks": ["Plane-wave PAW DFT on slabs in the DFT code, with no zero-point terms. A learned potential proposed the structures, r²SCAN+rVV10 converged them, and any other method is a single point on those. This sort of step missed our check against measurements. Against 6 measured barriers to the desorption of H₂ from Si, Ge and diamond, and of HCl and HBr from Ge, with zero-point terms added and the lowest of our mechanisms for each, r²SCAN+rVV10 was off by 0.33 eV on average (15% of their mean size), and too high in 4. On the same structures the error was 0.34 eV (15%) in HSE06-D3(BJ), 0.43 eV (19%) in rev-vdW-DF2, 0.49 eV (21%) in RPBE. Of 8 differences over 0.3 eV between those cases, r²SCAN+rVV10 had the right sign in 8, and was off by 0.63 eV (39%) on average. Most of the references rest on desorption peaks with an assumed prefactor, and are uncertain by about 15%. The largest misses, on diamond, are each for one mechanism. RPBE has no dispersion term, so can put a state that dispersion binds, as it does a large adsorbed molecule, far too high. The methods' agreement is therefore also counted without it."], "members": [{"member": "CH₃* + H* → CH₄(g), at the two atoms of one dimer (Ga–CH₃ and As–H)", "note": "Its own record lists a doubt.", "r²SCAN+rVV10": 1.49, "HSE06-D3(BJ)": 1.58, "rev-vdW-DF2": 1.39, "RPBE": 1.43}, {"member": "Cl* + H* → HCl(g), at the two atoms of one dimer (Ga–Cl and As–H)", "r²SCAN+rVV10": 1.12, "HSE06-D3(BJ)": 1.15, "rev-vdW-DF2": 0.96, "RPBE": 1.03}, {"member": "C₂H₅* + H* → C₂H₆(g), at the two atoms of one dimer (Ga–C₂H₅ and As–H)", "note": "Its own record lists a doubt.", "r²SCAN+rVV10": 1.42, "HSE06-D3(BJ)": 1.51, "rev-vdW-DF2": 1.33, "RPBE": 1.39}, {"member": "H* + H* → H₂(g), at the two atoms of one dimer (Ga–H and As–H)", "note": "Its own record lists a doubt.", "r²SCAN+rVV10": 1.3, "HSE06-D3(BJ)": 1.38, "rev-vdW-DF2": 1.18, "RPBE": 1.2}], "agreement": {"margin": 0.03, "all methods but RPBE": {"on_each_member's_sign": {"agree": 4, "disagree": 0}, "on_each_pair's_order": {"agree": 6, "disagree": 0}}, "all methods": {"on_each_member's_sign": {"agree": 4, "disagree": 0}, "on_each_pair's_order": {"agree": 6, "disagree": 0}}, "HSE06-D3(BJ) against r²SCAN+rVV10": {"on_each_member's_sign": {"agree": 4, "disagree": 0}, "on_each_pair's_order": {"agree": 6, "disagree": 0}, "mean_difference": 0.0725, "mean_absolute_difference_as_percent_of_the_mean_size": 5.4, "mean_absolute_difference_in_changes_between_members_as_percent_of_their_mean_size": 15.4}, "rev-vdW-DF2 against r²SCAN+rVV10": {"on_each_member's_sign": {"agree": 4, "disagree": 0}, "on_each_pair's_order": {"agree": 6, "disagree": 0}, "mean_difference": -0.118, "mean_absolute_difference_as_percent_of_the_mean_size": 8.8, "mean_absolute_difference_in_changes_between_members_as_percent_of_their_mean_size": 18.7}, "RPBE against r²SCAN+rVV10": {"on_each_member's_sign": {"agree": 4, "disagree": 0}, "on_each_pair's_order": {"agree": 6, "disagree": 0}, "mean_difference": -0.07, "mean_absolute_difference_as_percent_of_the_mean_size": 5.3, "mean_absolute_difference_in_changes_between_members_as_percent_of_their_mean_size": 19.5}}}, {"quantity": "the reaction energy, in eV", "methods_and_checks": ["Plane-wave PAW DFT on slabs in the DFT code, with no zero-point terms. A learned potential proposed the structures, r²SCAN+rVV10 converged them, and any other method is a single point on those. This sort of step missed our check against measurements. Against 6 measured barriers to the desorption of H₂ from Si, Ge and diamond, and of HCl and HBr from Ge, with zero-point terms added and the lowest of our mechanisms for each, r²SCAN+rVV10 was off by 0.33 eV on average (15% of their mean size), and too high in 4. On the same structures the error was 0.34 eV (15%) in HSE06-D3(BJ), 0.43 eV (19%) in rev-vdW-DF2, 0.49 eV (21%) in RPBE. Of 8 differences over 0.3 eV between those cases, r²SCAN+rVV10 had the right sign in 8, and was off by 0.63 eV (39%) on average. Most of the references rest on desorption peaks with an assumed prefactor, and are uncertain by about 15%. The largest misses, on diamond, are each for one mechanism. RPBE has no dispersion term, so can put a state that dispersion binds, as it does a large adsorbed molecule, far too high. The methods' agreement is therefore also counted without it."], "members": [{"member": "CH₃* + H* → CH₄(g), at the two atoms of one dimer (Ga–CH₃ and As–H)", "note": "Its own record lists a doubt.", "r²SCAN+rVV10": -0.23, "HSE06-D3(BJ)": -0.18, "rev-vdW-DF2": -0.39, "RPBE": -0.68}, {"member": "Cl* + H* → HCl(g), at the two atoms of one dimer (Ga–Cl and As–H)", "r²SCAN+rVV10": 1.12, "HSE06-D3(BJ)": 1.15, "rev-vdW-DF2": 0.9, "RPBE": 0.62}, {"member": "C₂H₅* + H* → C₂H₆(g), at the two atoms of one dimer (Ga–C₂H₅ and As–H)", "note": "Its own record lists a doubt.", "r²SCAN+rVV10": -0.17, "HSE06-D3(BJ)": -0.11, "rev-vdW-DF2": -0.33, "RPBE": -0.76}, {"member": "H* + H* → H₂(g), at the two atoms of one dimer (Ga–H and As–H)", "note": "Its own record lists a doubt.", "r²SCAN+rVV10": 0.07, "HSE06-D3(BJ)": 0.12, "rev-vdW-DF2": -0.12, "RPBE": -0.26}], "agreement": {"margin": 0.03, "all methods but RPBE": {"on_each_member's_sign": {"agree": 3, "disagree": 1}, "on_each_pair's_order": {"agree": 6, "disagree": 0}}, "all methods": {"on_each_member's_sign": {"agree": 3, "disagree": 1}, "on_each_pair's_order": {"agree": 5, "disagree": 1}}, "HSE06-D3(BJ) against r²SCAN+rVV10": {"on_each_member's_sign": {"agree": 4, "disagree": 0}, "on_each_pair's_order": {"agree": 6, "disagree": 0}, "mean_difference": 0.0475, "mean_absolute_difference_as_percent_of_the_mean_size": 11.9, "mean_absolute_difference_in_changes_between_members_as_percent_of_their_mean_size": 2.1}, "rev-vdW-DF2 against r²SCAN+rVV10": {"on_each_member's_sign": {"agree": 3, "disagree": 1}, "on_each_pair's_order": {"agree": 6, "disagree": 0}, "mean_difference": -0.183, "mean_absolute_difference_as_percent_of_the_mean_size": 45.9, "mean_absolute_difference_in_changes_between_members_as_percent_of_their_mean_size": 4.9}, "RPBE against r²SCAN+rVV10": {"on_each_member's_sign": {"agree": 3, "disagree": 1}, "on_each_pair's_order": {"agree": 5, "disagree": 1}, "mean_difference": -0.468, "mean_absolute_difference_as_percent_of_the_mean_size": 117.6, "mean_absolute_difference_in_changes_between_members_as_percent_of_their_mean_size": 19.3}}}]}